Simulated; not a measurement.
{"formula": "MgPd7Se2", "space_group": "I4/mmm", "property": "relaxed structure and formation energy", "method": {"name": "r²SCAN", "program": "dft", "known_error": "On compounds other than oxides and halides in our tests, it missed measured formation enthalpies by 0.06 eV per atom and volumes by 1.6% on average. Its competing phases and elements may have used any of our builds. Put on one zero, their energies agreed within 0.13 meV per atom in nine of ten, but about one magnetic run in fifty ended in another state."}, "notes": ["A learned potential took the relaxation's first steps, and DFT finished it. No distortion of lower symmetry was looked for, except any that an order of spins or orbitals brings, so the crystal may be unstable against one.", "The hull is built from a list of measured and predicted phases of these elements, in the same method. Most of those were relaxed by a learned potential and then loosely by DFT, which in a few left the potential's cell as it was.", "In our tests the cohesive energies of 22 transition metals missed by 0.4 eV per atom on average, and a compound carries its elements' errors in proportion.", "The states at the Fermi level are averaged over about 0.1 eV.", "A label such as Pd1 counts that element's sites, in the structure's order.", "The formation energy is relative to hcp Mg, fcc Pd (ferromagnetic in r²SCAN, unlike the real metal; the moments lower that metal by about 10 meV per Pd atom) and trigonal Se.", "Our list of phases has no other structure of this formula, so none was compared."], "structure": {"cell": {"a": 4.007, "c": 20.647}, "sites": [["Mg", "2a", 0, 0, 0], ["Pd", "2b", 0, 0, 0.5], ["Pd", "4d", 0, 0.5, 0.25], ["Pd", "8g", 0, 0.5, 0.094], ["Se", "4e", 0, 0, 0.3315]], "relaxed_in": "r²SCAN", "before_relaxation": {"source": "a calculated one from the Alexandria database", "space_group": "I4/mmm", "cell": {"a": 4.072, "c": 20.495}, "sites": [["Mg", "2a", 0, 0, 0], ["Pd", "2b", 0, 0, 0.5], ["Pd", "4d", 0, 0.5, 0.25], ["Pd", "8g", 0, 0.5, 0.095], ["Se", "4e", 0, 0, 0.3307]]}}, "values": {"formation_energy_eV_per_atom": -0.32, "energy_above_hull_meV_per_atom": 68, "cohesive_energy_eV_per_atom": 3.87, "band_gap_eV": 0.0, "states_at_fermi_level_per_eV_per_atom": 0.73, "unenhanced_sommerfeld_coefficient_mJ_per_K2_per_mol_of_atoms": 1.71, "density_g_per_cm3": 9.29, "volume_Å3_per_atom": 16.57, "magnetic_order": "none", "dimensions_of_bonding": 3, "is_polar": false, "nearest_neighbours_Å": {"Pd–Se": 2.53, "Mg–Pd": 2.79, "Pd–Pd": 2.79}, "neighbours": {"Mg": "12 Pd (8 at 2.79 and 4 at 2.83 Å) [cuboctahedron]", "Pd1": "8 Pd at 2.79 Å and 4 Mg at 2.83 Å [cuboctahedron]", "Pd2": "4 Se at 2.62 Å and 6 Pd (4 at 2.83 and 2 at 3.22 Å) [PdSe₄ tetrahedron, angles 100 to 114°]", "Pd3": "2 Se at 2.53 Å (105° apart), 2 Mg at 2.79 Å and 7 Pd (2 at 2.79, 4 at 2.83 and 1 at 3.22 Å)", "Se": "8 Pd (4 at 2.53 and 4 at 2.62 Å) [SePd₈ cube]"}, "lowest_mixture_of_other_formulas": [{"formula": "MgPd5Se", "space_group": "P4/mmm", "share_of_atoms": 0.7, "formation_energy_eV_per_atom": -0.435, "structure_is_by_analogy": true}, {"formula": "Pd7Se4", "space_group": "P2_12_12", "share_of_atoms": 0.244, "formation_energy_eV_per_atom": -0.302, "structure_is_from": "the Materials Project"}, {"formula": "Pd4Se", "space_group": "P-42_1c", "share_of_atoms": 0.056, "formation_energy_eV_per_atom": -0.174, "structure_is_from": "the Materials Project"}], "energy_above_that_mixture_meV_per_atom": 68}, "notes_on_the_results": {"notes": ["Through its 4 Se, Pd2 shares edges with 6 Pd, and corners with 16 Pd (Pd–Se–Pd 100 to 178°). Through its 2 Se, Pd3 shares an edge with 1 Pd, and corners with 12 Pd (Pd–Se–Pd 68 to 178°). That count leaves out Mg.", "No lower state came from starting with parallel or opposed spins."]}, "run_times": {"relaxation_and_ground_state": ["The learned potential PET-MAD, first guess at the structure, which DFT may not use (10 atoms): 10 s on 4 vCPUs (Intel Xeon).", "r²SCAN single point, 9 runs: from 11 s (10 atoms, 243 k-points, light settings) to 84 s (20 atoms, 100 k-points, spin-polarised, light settings) on 4 vCPUs (Intel Xeon), summing to 4.1 min.", "r²SCAN single point, 2 runs (20 atoms, 100 k-points, spin-polarised, light settings): 12 to 16 s each on 16 vCPUs.", "r²SCAN relaxation (10 atoms, 243 k-points, 5 steps): 12 s on 16 vCPUs (Intel Xeon).", "r²SCAN single point with band energies (10 atoms, 256 k-points, bands at 157 k-points): 11 s on 16 vCPUs (Intel Xeon).", "Together these used 31 vCPU-minutes."]}}